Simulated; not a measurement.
{"formula": "SrY2Si3O10", "space_group": "P2_1/m", "property": "vacancy", "of": {"defect": "Y vacancy", "charge": 0}, "method": {"name": "r²SCAN supercell, relaxed in a fixed cell", "program": "dft", "known_error": "In 25 pure metals the vacancy's energy was 0.3 eV from the measured one on average and up to 1.1 eV off, and five vacancies other than O's in compounds with a gap were 0.2 to 1.1 eV too low; no alloy or metallic compound was checked, and of magnetic compounds only two oxides, whose O vacancies were 0.3 and 0.9 eV too high."}, "notes": ["Those differ slightly, which adds to the error of any difference between the runs, and can by itself fail a check.", "It is in a supercell of 128 atoms that repeats every 11.1 Å.", "In the compound the chemical potential of Y is at most its element's, and wherever it is lower, the vacancy costs less by as much.", "Only the neutral defect was calculated, though in a crystal with a gap a charged one may cost less.", "The remaining notes are on the crystal's structure and ground state.", "The gap in r²SCAN is typically 20 to 30% too narrow, by our tests."], "caution": "Some of these results are doubtful; see the notes after them.", "structure": {"cell": {"a": 5.432, "b": 11.851, "c": 6.819, "beta": 105.75}, "sites": [["Sr", "2e", 0.2293, 0.25, 0.5149], ["Y", "4f", 0.171, 0.5967, 0.184], ["Si", "2e", 0.4092, 0.25, 0.0275], ["Si", "4f", 0.3005, 0.5596, 0.7028], ["O", "2e", 0.1203, 0.25, 0.878], ["O", "2e", 0.6171, 0.25, 0.8968], ["O", "4f", 0.1156, 0.5465, 0.8548], ["O", "4f", 0.1476, 0.6243, 0.4987], ["O", "4f", 0.4213, 0.0605, 0.6696], ["O", "4f", 0.4465, 0.1396, 0.1791]], "relaxed_in": "r²SCAN", "starting_structure": "a guess, made by putting other elements into a known structure and scaling its cell"}, "values": {"formation_energy_with_its_atom_put_in_its_element_eV": 15.09, "the_same_with_no_atom_moved_eV": 16.8, "element_as": "hcp Y (space group P6_3/mmc, ferromagnetic in r²SCAN, unlike the real metal; the moments lower that metal by about 40 meV per Y atom)", "change_of_net_moment_muB": 1.0}, "ground_state": {"method": "r²SCAN", "program": "dft", "energy_above_hull_meV_per_atom": 9, "magnetic_order": "none"}, "notes_on_the_results": {"notes": ["Relaxing moves the nearest atoms: 6 O by between 0.45 Å inwards and 0.45 Å outwards. That counts only the distance from the site, and the whole move is up to 1.22 Å. The distances that shorten by 0.4 Å or more, to under 3.6 Å, are 1 O–Y from 3.18 to 2.73 Å, 1 O–Sr from 3.62 to 2.87 Å, 1 O–O from 2.97 to 1.49 Å, 1 O–Sr from 3.62 to 2.98 Å, 2 O–Sr from 3.72 to 3.21 Å, 1 O–Sr from 3.62 to 3.21 Å and 6 more, which may include new bonds.", "The crystal's gap in r²SCAN is 5.40 eV, and the vacancy leaves 2.0 empty states in it, about 4.2 eV above the valence band, and 1.0 empty states about 0.3 eV above the valence band. Its filled levels lie up to about 0.2 eV above the valence band.", "Many real oxides, nitrides and halides trap a hole on one or two anions beside a cation's vacancy, and a functional without exact exchange tends to spread it. So such a vacancy's empty levels may lie much deeper in the gap, and nothing here shows that it is a shallow acceptor.", "A learned potential (PET-OMat) gave DFT its first guess, and found no other low minimum by pushing the atoms around this vacancy. Eight further starting structures for DFT had a new bond between two of the vacancy's anions, or one anion moved into the empty site. One of the first kind gave the lowest form. The potential also relaxed nearby atoms of other elements into the empty site. Only its lowest result was a further starting structure for DFT, with one Sr moved in from 4.7 Å away, though the nearest Sr lies at 3.8 Å. That gave no clearly lower form. No run began with a new bond between the anions around the site that the Sr left, which might lower the form with the moved Sr. Also relaxed: the same site from a starting structure with another element's atom in the empty site, 0.17 eV higher (its largest move is Sr's 4.46 Å and its shortest new contact is O–O at 2.37 Å); the same site from a starting structure with an anion in the empty site, 0.43 eV higher (its largest move is O's 2.14 Å, its shortest new contact is O–O at 1.35 Å and its highest filled level lies about 0.9 eV above the valence band); the same site from a starting structure with an anion in the empty site, 0.48 eV higher (its largest move is O's 1.79 Å, its shortest new contact is O–O at 1.34 Å and its highest filled level lies about 0.9 eV above the valence band); the same site from the undistorted crystal, 0.55 eV higher; the same site from its first guess, 0.58 eV higher; the same site from a starting structure with bonded anions, 0.63 eV higher; the same site from a starting structure with an anion in the empty site, 3.18 eV higher.", "The remaining notes are on the crystal's structure and ground state.", "The crystal lies 9 meV per atom above another structure of this formula, a measured one (COD 9016530) in space group P-1."]}, "run_times": {"this_property": ["The learned potential PET-OMat, relaxations of a supercell with a vacancy (127 atoms, 1 defect position): 3.1 min on 16 vCPUs (Intel Xeon).", "r²SCAN relaxation in a fixed cell, 21 runs (4 k-points): from 34 s (128 atoms, 8 steps) to 12 min (127 atoms, spin-polarised, 24 steps) on 16 vCPUs, summing to 67 min.", "r²SCAN single point, 28 runs: from 19 s (32 atoms, 48 k-points) to 3.8 min (127 atoms, 12 k-points, spin-polarised) on 16 vCPUs, summing to 44 min.", "r²SCAN single point (32 atoms, 16 k-points): 23 s on 4 vCPUs (Intel Xeon).", "r²SCAN relaxation in a fixed cell, 3 runs (127 atoms, 4 k-points): from 3.1 min (8 steps) to 11 min (spin-polarised, 13 steps) on 16 vCPUs (Intel Xeon), summing to 21 min.", "r²SCAN single point, 4 runs (127 atoms, 4 k-points, spin-polarised): 4.1 to 8.4 min each on 4 vCPUs (Intel Xeon), summing to 23 min.", "r²SCAN single point, 2 runs (127 atoms, 4 k-points, spin-polarised): 3.1 to 6.7 min each on 16 vCPUs (Intel Xeon).", "Together these used 40 vCPU-hours.", "Its runs, timed or not, include those on the perfect crystal, but not any shared ones behind its element's energy.", "Besides those, the learned potential PET-OMat, relaxations with an atom of another element moved into the empty site: 27 min on 16 vCPUs (Intel Xeon), for 47 vacancies at once."]}}